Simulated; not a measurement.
{"material": "HfO2 with Ce on 25% of the cation sites, stress-free", "series": ["HfO2 with 8 X on cation sites, in a cell of 32 formula units, stress-free: the element X changes", "HfO2 with n Ce on cation sites, in a cell of 32 formula units, stress-free: the number n changes", "Fluorite oxides with 8 Ce on cation sites, in a cell of 32 formula units, stress-free: the host changes"], "method": "Plane-wave PAW DFT in our DFT code, with static nuclei, in a neutral periodic cell of 32 formula units, Hf24Ce8O64. Structures were searched with the learned potential PET-MAD, which also proposed the steps, and relaxed on r²SCAN+rVV10's forces at the k-point (¼, ¼, ¼). Values in r²SCAN, PBEsol and LDA are each relaxed again in that functional, on its own lattice, and HSE06's are single points on the r²SCAN+rVV10 structures. Energies, gaps and charges are taken on four k-points that include Γ, after a search for lower electronic states, which also tries spin in the main method, and in the others if the gap is narrow. A gap is between the last filled and the first empty level there, a defect's included. The smooth cutoff is centred at 570 eV, or 510 eV in HSE06. The cell's edges are free and its angles held, but for the monoclinic phase's own. The polar phase's long axis is a, its polar and spacer layers alternate along b, and its polar axis is c. Space groups are those of the pure oxides. Each phase was tested for a plateau by relaxing its atoms further, towards 0.001 eV/Å, and then its cell if they moved, and any fall of over 0.5 meV per formula unit was kept. The cations are in one fixed quasi-random arrangement. Coordinations are Hoppe's effective ones, with their weighted bond lengths. The search for the tetragonal phase leans against forms in which Hf and Zr lose their eighth bond, and of two searches for a sevenfold phase, one that keeps it whole is preferred to one that half collapses. Two cells' levels are lined up by the mean electrostatic potential at their O atoms. There is no vibrational, surface or interface energy.", "known_errors": ["The checks against measurements give mean differences, for r²SCAN+rVV10 unless another method is named. Our marks were set beforehand. A value's is in brackets, and changes between compositions or stresses have to be within 50% of their size, with 80% going the right way.", "The polar phase's lattice constants, against measured ones of HfO2 with Ce, Y or Zr and of ZrO2: 0.6% off on 16 values (mark 1%). This met our marks.", "The HSE06 gap, against a film of Hf0.5Zr0.5O2: 6% too high on 1 value (mark 10%). This met our marks.", "The tetragonal phase's energy over the monoclinic's at 0 K, against the heats of that change in hot HfO2 and ZrO2: 28% too high on 2 values (mark 30%); the change is 98% off. This missed our marks.", "Whether the dopants with which one lab found a high remanent polarisation (Y, La, Sr, Ba, Nd, Sm and Er) favour polar over monoclinic HfO2, at 6.25%, more than those with a low one (Al, Ga, In, Mg, Co and Ni): 42 of 42 pairs go the right way. This met our marks. The order within either group wasn't tested.", "Which way HfO2's phases move with more Y, Sr, Ba, Mg or Ce, against experiment: 5 of 6 go the right way. This met our marks. The wrong one is Mg's.", "Other dopants weren't checked, nor the effects of vacancies or strain.", "VASP's r²SCAN+rVV10 differs by 6% on 23 energies (of 36 meV per formula unit on average).", "In undoped crystals, on 33 energies (of 47 meV per formula unit on average), the differences from the RPA are 6% for r²SCAN+rVV10, 33% for r²SCAN, 13% for PBEsol, 35% for LDA and 50% for HSE06.", "A doped cell's stress-free phases are searched twice, the second time harder. So a lower form may remain.", "Another quasi-random arrangement of the dopants changed 84 energies between phases by 24% on average, and 28 meV per formula unit at most."], "doubts": ["Some of these results are doubtful; see the notes after them."], "energy_over_the_polar_phase_meV_per_formula_unit": {"antipolar orthorhombic (Pbca)": {"r²SCAN+rVV10": -3.4, "r²SCAN": -0.2, "PBEsol": 0.0, "LDA": -0.4, "HSE06": 2.9, "methods_agree_on_the_sign": "no"}, "tetragonal (P4₂/nmc)": {"r²SCAN+rVV10": 14.8, "r²SCAN": 15.1, "PBEsol": 10.2, "LDA": -0.5, "HSE06": 17.2, "methods_agree_on_the_sign": "too close to tell"}}, "lowest_of_these": {"r²SCAN+rVV10": "antipolar", "r²SCAN": "antipolar or polar (within 2 meV)", "PBEsol": "polar or antipolar (within 2 meV)", "LDA": "tetragonal or antipolar or polar (within 2 meV)", "HSE06": "polar"}, "r²SCAN+rVV10_over_the_polar_phase_in_two_other_quasi_random_arrangements_searched_once_meV_per_formula_unit": [{"monoclinic": 10.4, "antipolar": -3.4, "tetragonal": 10.8}, {"monoclinic": 6.2, "antipolar": -2.7, "tetragonal": 16.7}], "changes": {"from": "HfO2, stress-free", "the antipolar orthorhombic (Pbca) phase's energy over the polar phase's, in meV per formula unit": {"r²SCAN+rVV10": 16.4, "r²SCAN": 15.8, "PBEsol": 16.7, "LDA": 18.2, "HSE06": 16.3, "methods_agree_on_the_sign": "yes"}, "the tetragonal (P4₂/nmc) phase's energy over the polar phase's, in meV per formula unit": {"r²SCAN+rVV10": -66.5, "r²SCAN": -67.6, "PBEsol": -65.1, "LDA": -68.8, "HSE06": -60.0, "methods_agree_on_the_sign": "yes"}, "the polar phase's gap, in eV": {"r²SCAN+rVV10": -2.76, "r²SCAN": -2.8, "PBEsol": -2.44, "LDA": -2.37, "HSE06": -2.38, "methods_agree_on_the_sign": "yes"}, "the polar phase's last filled and first empty levels, in eV": {"HSE06": [0.06, -2.32]}}, "phases": {"polar orthorhombic (Pca2₁)": {"search": "PET-MAD relaxed 51 starts, of which 51 kept this phase, and r²SCAN+rVV10 refined 2.", "r²SCAN+rVV10": {"a_b_c_A": [5.305, 5.138, 5.162], "volume_per_cation_site_A3": 35.17, "by_element": {"Ce": {"coordination": 6.8, "bond_A": 2.274, "bader_charge_e": 2.41}, "Hf": {"coordination": 6.7, "bond_A": 2.14, "bader_charge_e": 2.73}, "O": {"coordination": 3.3, "bond_A": 2.164, "bader_charge_e": -1.32}}, "mean_anion_shifts_from_fluorite_A": {"tetragonal_along_a": 0.32, "polar_along_c": 0.238, "antipolar_along_c": 0.246}, "rms_shift_from_the_pure_phase_A": 0.15}, "r²SCAN": {"a_b_c_A": [5.324, 5.149, 5.176]}, "PBEsol": {"a_b_c_A": [5.294, 5.134, 5.158]}, "LDA": {"a_b_c_A": [5.243, 5.097, 5.118]}, "gap_eV": {"r²SCAN+rVV10": 2.22, "r²SCAN": 2.18, "PBEsol": 1.94, "LDA": 2.0, "HSE06": 3.76}}, "monoclinic (P2₁/c)": {"search": "PET-MAD relaxed 27 starts, of which 0 kept this phase, and r²SCAN+rVV10 refined 2.", "not_found": "In r²SCAN+rVV10 it distorted past our own limits for counting it as that phase. It ended 0.26 Å rms from the pure monoclinic phase, with 4 atoms over 0.7 Å from its sites, and 37% of the way to the tetragonal phase. That end lies at +0.5 meV per formula unit from the polar phase."}, "antipolar orthorhombic (Pbca)": {"search": "PET-MAD relaxed 51 starts, of which 51 kept this phase, and r²SCAN+rVV10 refined 2.", "r²SCAN+rVV10": {"a_b_c_A": [5.297, 5.122, 5.156], "volume_per_cation_site_A3": 34.97, "by_element": {"Ce": {"coordination": 6.8, "bond_A": 2.273, "bader_charge_e": 2.41}, "Hf": {"coordination": 6.8, "bond_A": 2.143, "bader_charge_e": 2.73}, "O": {"coordination": 3.4, "bond_A": 2.166, "bader_charge_e": -1.32}}}, "r²SCAN": {"a_b_c_A": [5.308, 5.137, 5.172]}, "PBEsol": {"a_b_c_A": [5.287, 5.121, 5.153]}, "LDA": {"a_b_c_A": [5.241, 5.083, 5.111]}, "gap_eV": {"r²SCAN+rVV10": 2.32, "r²SCAN": 2.28, "PBEsol": 2.04, "LDA": 2.07, "HSE06": 3.85}, "last_filled_and_first_empty_levels'_shifts_from_the_polar_phase_eV": {"HSE06": [-0.1, 0.0]}}, "tetragonal (P4₂/nmc)": {"search": "PET-MAD relaxed 59 starts, of which 59 kept this phase, and r²SCAN+rVV10 refined 3.", "r²SCAN+rVV10": {"a_b_c_A": [5.271, 5.154, 5.155], "volume_per_cation_site_A3": 35.01, "by_element": {"Ce": {"coordination": 7.6, "bond_A": 2.311, "bader_charge_e": 2.42}, "Hf": {"coordination": 6.4, "bond_A": 2.134, "bader_charge_e": 2.73}, "O": {"coordination": 3.3, "bond_A": 2.171, "bader_charge_e": -1.33}}, "rms_shift_from_the_pure_phase_A": 0.21, "share_of_Hf_and_Zr_with_eight_bonds_of_those_that_vacancies_allow": 0.5}, "r²SCAN": {"a_b_c_A": [5.309, 5.182, 5.164]}, "PBEsol": {"a_b_c_A": [5.251, 5.143, 5.151]}, "LDA": {"a_b_c_A": [5.168, 5.097, 5.104]}, "gap_eV": {"r²SCAN+rVV10": 2.29, "r²SCAN": 2.22, "PBEsol": 2.03, "LDA": 2.19, "HSE06": 3.73}, "last_filled_and_first_empty_levels'_shifts_from_the_polar_phase_eV": {"HSE06": [-0.06, -0.09]}}, "non-polar orthorhombic (Pbcn)": {"search": "PET-MAD relaxed 51 starts, of which 48 kept this phase, and r²SCAN+rVV10 refined 3.", "not_found": "In r²SCAN+rVV10 it relaxed to a structure nearer to the polar phase. It ended 0.15 Å rms from the pure polar phase, with 0 atoms over 0.7 Å from its sites, and 16% of the way to the tetragonal phase. That end lies at +0.0 meV per formula unit from the polar phase."}}, "r²SCAN+rVV10_structure_of_the_polar_phase": {"cell_A": [[10.61, 0.0, 0.0], [0.0, 10.276, 0.0], [0.0, 0.0, 10.323]], "fractional_positions": {"Ce": "0.0163 0.0026 0.0024; 0.2379 0.4996 0.2567; 0.4867 0.2427 0.2469; 0.5060 0.5056 0.5097; 0.4906 0.7545 0.7570; 0.7425 0.5006 0.2560; 0.7473 0.4960 0.7613; 0.7561 0.7506 0.0078", "Hf": "0.0171 0.0073 0.4967; 0.9843 0.2413 0.2474; 0.9844 0.2422 0.7455; 0.0179 0.5120 0.9954; 0.0116 0.5108 0.5032; 0.9895 0.7413 0.2555; 0.9864 0.7447 0.7453; 0.2374 0.0077 0.2504; 0.2309 0.0114 0.7457; 0.2629 0.2398 0.9894; 0.2599 0.2391 0.5006; 0.2299 0.5116 0.7495; 0.2659 0.7404 0.0052; 0.2638 0.7495 0.5019; 0.5153 0.0123 0.9970; 0.5151 0.0090 0.4955; 0.4806 0.2376 0.7488; 0.5065 0.5049 0.9988; 0.4860 0.7443 0.2501; 0.7361 0.0074 0.2506; 0.7345 0.0148 0.7394; 0.7652 0.2377 0.9952; 0.7694 0.2338 0.4930; 0.7661 0.7467 0.5020", "O": "0.1381 0.1461 0.1272; 0.1138 0.1447 0.3743; 0.1315 0.1457 0.6238; 0.1196 0.1509 0.8681; 0.0595 0.4031 0.1665; 0.1602 0.3996 0.4377; 0.0647 0.4125 0.6801; 0.1767 0.4079 0.9230; 0.1305 0.6485 0.1226; 0.1134 0.6455 0.3825; 0.1335 0.6465 0.6253; 0.1166 0.6457 0.8729; 0.0790 0.9049 0.1897; 0.1840 0.9133 0.4302; 0.0678 0.9116 0.6747; 0.1876 0.9030 0.9168; 0.3782 0.0960 0.1164; 0.3627 0.1058 0.3771; 0.3832 0.1129 0.6196; 0.3655 0.1039 0.8682; 0.3156 0.3395 0.1524; 0.3940 0.3561 0.4052; 0.3202 0.3494 0.6673; 0.4260 0.3391 0.9193; 0.3878 0.6146 0.1236; 0.3639 0.6258 0.3769; 0.3702 0.6139 0.6308; 0.3583 0.6042 0.8816; 0.3204 0.8422 0.1831; 0.4340 0.8479 0.4261; 0.3170 0.8558 0.6683; 0.4274 0.8444 0.9434; 0.6403 0.1314 0.1148; 0.6209 0.1307 0.3728; 0.6359 0.1501 0.6195; 0.6125 0.1462 0.8699; 0.5576 0.4166 0.1721; 0.6590 0.3813 0.4216; 0.5700 0.4000 0.6888; 0.6732 0.4013 0.9467; 0.6246 0.6437 0.1290; 0.6202 0.6500 0.3770; 0.6389 0.6456 0.6248; 0.6111 0.6296 0.8814; 0.5802 0.9015 0.1657; 0.6839 0.9069 0.4220; 0.5716 0.9229 0.6636; 0.6657 0.9098 0.9009; 0.8823 0.1102 0.1259; 0.8692 0.1065 0.3710; 0.8861 0.1041 0.6186; 0.8595 0.1161 0.8640; 0.8173 0.3295 0.1668; 0.9156 0.3551 0.4081; 0.8294 0.3356 0.6542; 0.9204 0.3519 0.9104; 0.8931 0.6117 0.1280; 0.8712 0.6168 0.3831; 0.8904 0.6167 0.6241; 0.8788 0.6106 0.8784; 0.8355 0.8530 0.1825; 0.9343 0.8456 0.4293; 0.8166 0.8463 0.6740; 0.9264 0.8454 0.9103"}}, "notes_on_the_results": {"doubts": ["The cell that is listed as tetragonal is so only on average. It has distorted with the cell's own period, and only 50% of the Hf and Zr that could have eight bonds keep them. An undistorted tetragonal phase would lie higher."]}, "run_times": ["one phase's search with PET-MAD, and its r²SCAN+rVV10 relaxations in our DFT code, 20 runs (96 atoms): 157 to 725 s each on 8 vCPUs (AMD EPYC).", "tighter r²SCAN+rVV10 relaxations of the phases in our DFT code, 11 runs (96 atoms): 62 to 353 s each on 8 vCPUs (AMD EPYC, Intel Xeon).", "r²SCAN+rVV10 single points in our DFT code, with a search for lower electronic states and Bader charges (96 atoms): 1,602 s on 16 vCPUs (AMD EPYC).", "the phases, bands and saddle relaxed again in r²SCAN, in our DFT code, with steps from PET-MAD (96 atoms): 3,162 s on 8 vCPUs (AMD EPYC).", "tighter r²SCAN relaxations of the phases in our DFT code (96 atoms): 209 s on 8 vCPUs (AMD EPYC).", "r²SCAN single points in our DFT code, with a search for lower electronic states (96 atoms): 503 s on 16 vCPUs (AMD EPYC).", "the phases, bands and saddle relaxed again in PBEsol, in our DFT code, with steps from PET-MAD (96 atoms): 2,481 s on 8 vCPUs (AMD EPYC).", "tighter PBEsol relaxations of the phases in our DFT code (96 atoms): 144 s on 8 vCPUs (AMD EPYC).", "PBEsol single points in our DFT code, with a search for lower electronic states (96 atoms): 374 s on 16 vCPUs (AMD EPYC).", "the phases, bands and saddle relaxed again in LDA, in our DFT code, with steps from PET-MAD (96 atoms): 2,042 s on 8 vCPUs (AMD EPYC).", "tighter LDA relaxations of the phases in our DFT code (96 atoms): 395 s on 8 vCPUs (Intel Xeon).", "LDA single points in our DFT code, with a search for lower electronic states (96 atoms): 335 s on 16 vCPUs (AMD EPYC).", "HSE06 single points in our DFT code, with a search for lower electronic states (96 atoms): 125 s on one H200.", "r²SCAN+rVV10 single points in our DFT code, with a search for lower electronic states, 2 runs (96 atoms): 186 to 188 s each on 16 vCPUs (AMD EPYC, Intel Xeon)."]}